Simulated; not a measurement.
{"formula": "Cs2AgCuBr4Cl2", "space_group": "I4/mmm", "property": "band gap", "method": {"name": "HSE06, without phonons or spin–orbit coupling, but for the values that name the coupling", "program": "dft", "known_error": "In our tests on 80 compounds of Cu or Ag, HSE06 missed the measured gap by 0.35 eV on average, and was usually too narrow."}, "notes": ["HSE06's band edges were sought on its k-mesh, at points where the ground state's bands lie at or near their edges, and where its own levels pointed to a narrower gap. So a place that symmetry doesn't fix is usually taken from those bands, and is only rough.", "The change that spin–orbit coupling makes to the gap is from HSE06 made self-consistent with it.", "Coordinates of k are in the reciprocal axes of the conventional cell.", "The remaining notes are on the crystal's structure and ground state.", "r²SCAN binds monovalent Cu in halides too weakly against divalent Cu and the metal, by 0.3 to 0.5 eV for each Cu atom in our tests against measurement. So it makes the real CuCl, CuBr and CuI unstable, and halides with less Cu too stable."], "caution": "The crystal's structure or ground state is in some doubt; see the notes after the results.", "values": {"band_gap_eV": 0.35, "gap_type": "indirect", "valence_top_at": "near k = (0.31, 0, 0)", "conduction_bottom_at": "near k = (0.49, 0, 0)", "least_direct_gap_eV": 0.46, "least_direct_gap_at": "near k = (0.44, 0, 0)", "band_gap_with_spin_orbit_eV": 0.34, "least_direct_gap_with_spin_orbit_eV": 0.45}, "structure": {"cell": {"a": 7.364, "c": 10.777}, "sites": [["Cs", "4d", 0, 0.5, 0.25], ["Ag", "2a", 0, 0, 0], ["Cu", "2b", 0, 0, 0.5], ["Br", "8h", 0.2717, 0.2717, 0], ["Cl", "4e", 0, 0, 0.2244]], "relaxed_in": "r²SCAN+rVV10", "starting_structure": "a calculated one from the Open Quantum Materials Database"}, "ground_state": {"method": "r²SCAN+rVV10", "program": "dft", "energy_above_hull_meV_per_atom": 13, "band_gap_eV": 0.0, "magnetic_order": "none"}, "notes_on_the_results": {"notes": ["At their nearest, the two edges' k-points lie 0.15 Å⁻¹ apart.", "The remaining notes are on the crystal's structure and ground state.", "The ground state's bands, in r²SCAN+rVV10, touch or overlap only slightly, and that functional can close a real gap."]}, "run_times": {"this_property": ["HSE06 single point with band energies, 6 runs (10 atoms): from 12 s (3×3×3 k-mesh, bands at 5 k-points) to 47 s (75 k-points, bands at 5 k-points) on 16 vCPUs, summing to 2.5 min.", "HSE06 single point, 2 runs (10 atoms): 9 s (3×3×3 k-mesh) and 14 s (75 k-points) on 16 vCPUs (AMD EPYC).", "r²SCAN+SOC single point with band energies (10 atoms, 5×5×5 k-mesh, with a search for the band edges over many further k-points): 25 s on 16 vCPUs (Intel Xeon).", "HSE06+SOC single point with band energies, 3 runs (10 atoms, 75 k-points): from 2.9 min (bands at 4 k-points) to 3.5 min (bands at 12 k-points) on 32 vCPUs (Intel Xeon), summing to 9.7 min.", "r²SCAN single point, 2 runs (10 atoms): 7 s (3×3×3 k-mesh) and 15 s (5×5×5 k-mesh) on 4 vCPUs (Intel Xeon).", "r²SCAN single point with band energies, 2 runs (10 atoms, 75 k-points): 11 s (bands at 18 k-points) and 18 s (bands at 63 k-points) on 4 vCPUs (Intel Xeon).", "r²SCAN single point with band energies (10 atoms, 75 k-points, bands at 250 k-points): 9 s on 16 vCPUs (AMD EPYC).", "Together these used 6.2 vCPU-hours."]}}